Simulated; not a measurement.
{"material": "amorphous Si₂₈Ga₁₀Se₆₂", "nominal_atomic_percent": {"Ga": 10.0, "Se": 62.0, "Si": 28.0}, "how_its_cells_were_made": "A learned potential (a NEP) cooled 6 melts of about 100 atoms (starting temperature 1200 K) at 0.7 K/ps, under 0.3 GPa, and another, PET-MAD, annealed them. VASP, in r²SCAN+rVV10 without spin, then relaxed each glass's atoms and volume at 0 K. The melts were cooled under a load, which was chosen to bring six trial glasses near their measured densities. So fast a quench leaves more disorder than a real glass has, and the composition may really crystallise or unmix.", "cell": "Number 2 of 6. One cell's values scatter about the glass's.", "atoms_in_the_cell": {"Ga": 10, "Se": 62, "Si": 28}, "structure": {"method": "A learned potential's quench, last relaxed in r²SCAN+rVV10 by our DFT code.", "cubic_cell_side_angstrom": 14.206, "positions_angstrom": {"Ga": [[2.89, 8.4, 3.56], [2.01, 9.53, 12.98], [8.45, 4.02, 6.35], [0.7, 13.22, 13.37], [5.59, 11.07, 2.2], [7.5, 13.49, 8.32], [13.47, 6.43, 14.12], [0.51, 1.39, 11.08], [2.5, 10.14, 10.68], [13.46, 11.31, 10.95]], "Se": [[8.07, 3.33, 8.83], [7.84, 11.1, 8.5], [13.3, 7.94, 6.52], [0.53, 11.08, 5.46], [6.77, 3.65, 12.67], [2.74, 8.18, 6.0], [13.36, 0.41, 9.4], [10.34, 4.58, 13.14], [2.9, 4.71, 7.54], [11.47, 9.63, 3.91], [3.31, 2.9, 13.72], [7.42, 9.59, 2.01], [14.11, 10.99, 13.32], [2.16, 0.96, 7.79], [12.94, 5.82, 11.78], [2.56, 3.32, 3.05], [2.31, 13.98, 11.64], [4.47, 6.67, 3.11], [7.76, 11.38, 12.81], [5.99, 0.66, 6.94], [9.37, 2.16, 5.31], [6.06, 4.84, 5.52], [2.81, 6.07, 0.17], [9.82, 14.2, 7.97], [13.27, 8.91, 10.31], [6.08, 13.31, 2.86], [13.22, 12.68, 2.44], [9.83, 8.21, 12.27], [9.61, 12.9, 3.81], [4.3, 11.32, 7.36], [10.46, 1.84, 11.3], [9.16, 6.32, 6.04], [1.66, 0.22, 4.38], [6.32, 6.39, 8.66], [11.24, 12.2, 11.17], [6.63, 8.86, 5.6], [8.03, 6.39, 0.82], [6.08, 2.79, 2.11], [5.98, 8.11, 11.86], [12.82, 0.06, 6.04], [0.65, 6.18, 3.49], [11.7, 7.51, 1.09], [0.03, 3.47, 6.03], [11.11, 4.96, 3.24], [10.66, 7.13, 9.0], [13.78, 4.04, 0.41], [1.14, 3.61, 10.53], [3.85, 10.67, 3.86], [2.97, 8.02, 9.5], [4.21, 10.64, 0.02], [8.79, 0.65, 0.53], [10.71, 11.03, 0.64], [11.71, 1.61, 2.45], [7.25, 0.21, 10.55], [4.78, 11.49, 10.78], [2.04, 13.82, 1.0], [4.5, 2.36, 10.14], [5.48, 0.17, 13.6], [11.49, 10.77, 7.54], [1.16, 9.13, 2.1], [1.07, 11.59, 9.44], [13.22, 0.81, 13.02]], "Si": [[11.59, 7.44, 11.08], [5.5, 2.41, 14.1], [2.63, 5.53, 2.41], [8.37, 4.29, 14.18], [2.59, 2.9, 8.96], [4.42, 9.62, 5.86], [11.97, 0.11, 11.13], [8.44, 11.22, 0.82], [0.58, 1.26, 6.11], [10.04, 2.95, 3.26], [5.95, 2.4, 8.39], [5.74, 10.47, 8.9], [1.26, 7.76, 0.23], [3.27, 0.63, 13.6], [7.0, 6.8, 6.4], [10.08, 6.68, 14.01], [8.33, 2.64, 1.62], [12.75, 10.02, 5.75], [5.11, 4.47, 7.6], [12.82, 3.62, 2.39], [12.12, 8.72, 8.28], [0.46, 3.91, 3.8], [5.15, 8.31, 9.71], [9.05, 1.19, 9.67], [5.75, 10.31, 12.58], [14.04, 13.06, 4.54], [8.17, 13.21, 2.01], [11.22, 11.62, 2.79]]}}, "density": {"method": "The volume that VASP's r²SCAN+rVV10 gave after the learned potential's quench.", "known_error": "It was about 4% under the measured density in 32 chalcogenide glasses and films.", "g_per_cm3": 3.7}, "thermal_conductivity": {"method": "Calculated by the harmonic theory of Allen and Feldman, in r²SCAN+rVV10 without spin, by our plane-wave PAW DFT code. That relaxed the cell's atoms again at its volume, to 0.003 eV/Å, and found its force constants by perturbation theory, at 420 eV and Γ. They were interpolated to 4×4×4 wavevectors, with the long-ranged forces of the Born charges. A mode's diffusivity sums its couplings to the others by the heat flux, and we gave that sum's delta function a Gaussian's standard deviation of 0.51 meV, which is four spacings of the lower half of the modes. The modes have Bose–Einstein statistics, and the structure is frozen at every temperature. Anharmonicity, the long free paths of sound waves, any electrons' heat and a film's interfaces are left out.", "known_error": "It usually reads low, and it failed its check on changes. For about 35 chalcogenide glasses and films at room temperature, it gave a median of about 0.75 of the measured value, and 0.6 to 1.15 for eight in ten. Most bulk selenides read about 0.7, as did Ge₂Sb₂Te₅, the best-measured film, while one laboratory's films and two Te-rich glasses mostly read high. It followed the changes among bulk Ge–Ga–Se glasses, but among like tellurides it did worse than assuming none. Other temperatures are unchecked, and many such glasses soften or crystallise below 600 K.", "at_300_k_w_per_m_k": 0.192, "along_x_y_and_z_at_300_k_w_per_m_k": [0.197, 0.19, 0.19], "by_temperature_w_per_m_k": {"100 K": 0.159, "150 K": 0.175, "200 K": 0.184, "250 K": 0.189, "300 K": 0.192, "400 K": 0.196, "500 K": 0.197, "600 K": 0.199}}, "dielectric_response": {"method": "Perturbation theory in r²SCAN+rVV10 by our DFT code, on one shifted k-point, with the ions' part from the harmonic modes at Γ. One soft mode can dominate that part in a cell.", "known_error": "These weren't checked against measurements, and defect levels in a quenched cell's gap can inflate them. In 99 chalcogenide cells the electronic constant was a median 6% above that of a method in VASP, and the static one 9%.", "electronic_dielectric_constant": 5.49, "static_dielectric_constant": 7.66, "mean_born_charges_e": {"Ga": 2.12, "Se": -1.3, "Si": 2.11}}, "run_times": ["r²SCAN+rVV10 relaxation, perturbation theory with a field and Allen–Feldman sums in our DFT code (100 atoms): 2,472 s on 16 vCPUs (AMD EPYC)."]}